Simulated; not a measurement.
{"formula": "Nb2Ni2In", "space_group": "P4/mbm", "property": "relaxed structure and formation energy", "method": {"name": "r²SCAN", "program": "dft", "known_error": "On alloys and other crystals with few anions or none in our tests, it missed measured formation enthalpies by 0.05 eV per atom and volumes by 1.5% on average. Its competing phases and elements may have used any of our builds. Put on one zero, their energies agreed within 0.13 meV per atom in nine of ten, but about one magnetic run in fifty ended in another state."}, "notes": ["A learned potential took the relaxation's first steps, and DFT finished it. No distortion of lower symmetry was looked for, except any that an order of spins or orbitals brings, so the crystal may be unstable against one.", "The hull is built from a list of measured and predicted phases of these elements, in the same method. Most of those were relaxed by a learned potential and then loosely by DFT, which in a few left the potential's cell as it was.", "In our tests the cohesive energies of 22 transition metals missed by 0.4 eV per atom on average, and a compound carries its elements' errors in proportion.", "The states at the Fermi level are averaged over about 0.1 eV.", "The formation energy is relative to bcc Nb, ferromagnetic fcc Ni and tetragonal In."], "values": {"formation_energy_eV_per_atom": -0.177, "energy_above_hull_meV_per_atom": 79, "cohesive_energy_eV_per_atom": 5.09, "band_gap_eV": 0.0, "states_at_fermi_level_per_eV_per_atom": 0.68, "unenhanced_sommerfeld_coefficient_mJ_per_K2_per_mol_of_atoms": 1.61, "density_g_per_cm3": 8.99, "volume_Å3_per_atom": 15.44, "magnetic_order": "none", "dimensions_of_bonding": 3, "is_polar": false, "nearest_neighbours_Å": {"Ni–Ni": 2.41, "Nb–Ni": 2.58, "Ni–In": 2.74}, "neighbours": {"Nb": "6 Ni (2 at 2.58 and 4 at 2.62 Å), 4 In at 3.03 Å and 2 Nb at 3.24 Å", "Ni": "1 Ni at 2.41 Å, 6 Nb (2 at 2.58 and 4 at 2.62 Å) and 2 In at 2.74 Å", "In": "4 Ni at 2.74 Å, 8 Nb at 3.03 Å and 2 In at 3.24 Å"}, "lowest_mixture_of_other_formulas": [{"formula": "Nb7Ni6", "space_group": "R-3m", "share_of_atoms": 0.485, "formation_energy_eV_per_atom": -0.21, "structure_is_from": "the Materials Project"}, {"formula": "Nb2In5", "space_group": "P4/mbm", "share_of_atoms": 0.28, "formation_energy_eV_per_atom": -0.135, "structure_is_by_analogy": true}, {"formula": "NbNi3", "space_group": "Pmmn", "share_of_atoms": 0.235, "formation_energy_eV_per_atom": -0.281, "structure_is_from": "the Materials Project"}], "energy_above_that_mixture_meV_per_atom": 28}, "structure": {"cell": {"a": 6.909, "c": 3.235}, "sites": [["Nb", "4g", 0.1709, 0.6709, 0], ["Ni", "4h", 0.3769, 0.8769, 0.5], ["In", "2b", 0, 0, 0.5]], "relaxed_in": "r²SCAN", "before_relaxation": {"source": "a calculated one from the Alexandria database", "space_group": "P4/mbm", "cell": {"a": 7.044, "c": 3.199}, "sites": [["Nb", "4g", 0.1697, 0.6697, 0], ["Ni", "4h", 0.3772, 0.8772, 0.5], ["In", "2b", 0, 0, 0.5]]}}, "notes_on_the_results": {"notes": ["The crystal lies 79 meV per atom above another structure of this formula, one built by analogy with a form of Zr₂Ni₂In, in space group P4_2/mnm. That structure has a formation energy of −0.256 eV per atom and 15.3 Å³ per atom, and is listed with 20 atoms in its primitive cell. On its own mesh of k-points, that structure's gap is zero in r²SCAN.", "No lower state came from starting with parallel or opposed spins. The first, coarse run had moments, which died in the relaxation."]}, "run_times": {"relaxation_and_ground_state": ["The learned potential PET-OMat, first guess at the structure, which DFT may not use (10 atoms): 9 s on 4 vCPUs (Intel Xeon).", "r²SCAN single point, 11 runs: from 8 s (10 atoms, 72 k-points, spin-polarised) to 58 s (20 atoms, 108 k-points, spin-polarised, light settings) on 4 vCPUs (AMD EPYC), summing to 4.1 min.", "r²SCAN single point (20 atoms, 108 k-points, spin-polarised, light settings): 17 s on 16 vCPUs (AMD EPYC).", "r²SCAN relaxation, 3 runs (10 atoms): from 14 s (550 k-points, 6 steps) to 23 s (252 k-points, spin-polarised, 9 steps) on 16 vCPUs, summing to 56 s.", "r²SCAN single point with band energies (10 atoms, 300 k-points, bands at 158 k-points): 10 s on 16 vCPUs (AMD EPYC).", "Together these used 39 vCPU-minutes."]}}